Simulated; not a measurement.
{"formula": "Ba2RuO4", "space_group": "I4/mmm", "property": "surface energy and work function", "of": {"face": "(1 0 1)", "terminations": ["half a plane of Ba, with O at 0.56 Å beneath it as cut", "half a plane of Ba, with O at 0.77 Å beneath it as cut"]}, "method": {"name": "r²SCAN on a slab", "program": "dft", "known_error": "In our r²SCAN tests on four faces of Fe and Ni, work functions were 0.25 to 1.0 eV too low, and Fe's mean surface energy matched measurement; other magnets' are untested."}, "notes": ["The slab was started in the crystal's magnetic order, and no other was tried at the face.", "The surface stress is rough: in our test on one face of a metal, it went from 0.8 to 1.9 N/m with the mesh and the thickness.", "The moments are sizes, for each element's outermost atoms, however deep those lie. Each is within a sphere whose radius is about 0.4 of its atom's shortest bond, so a change in that bond at the face changes the value by that alone.", "The cut leaves half of one plane on each side, and a face that ends in a whole plane can have very different values.", "The cut breaks 26.8 Ba–O (2.70 to 2.83 Å) and 3.6 Ru–O (2.00 Å) bonds per nm², for the two new faces together.", "The slab's two sides differ, so its energy and stress are their means, and any pair of numbers is in the order of the terminations.", "The slab is bare and stoichiometric. A learned potential (PET-OMat) chose its cut and starting positions, from which r²SCAN relaxed it, with its middle held. A reconstruction may have been missed, and no other thickness was tried.", "The remaining notes are on the crystal's structure and ground state.", "Without a U, r²SCAN can turn an insulating oxide or halide with moments into a metal.", "r²SCAN can give a metal moments that are too large, or that the real one lacks, and can choose the wrong order."], "caution": "Some of these results are doubtful; see the notes after them.", "values": {"mean_surface_energy_J_per_m2": 1.04, "work_function_eV": [1.26, 2.81], "mean_tensile_surface_stress_averaged_over_directions_N_per_m": 1.0, "outer_atoms_move_out_from_slab_middle_A": [{"Ba": -0.19}, {"Ba": -0.14}], "moment_within_spheres_of_topmost_atoms_μB": [{"Ru": 1.1}, {"Ru": 1.74}], "their_moment_within_spheres_in_the_crystal_μB": [{"Ru": 1.14}, {"Ru": 1.14}]}, "structure": {"cell": {"a": 4.002, "c": 13.385}, "sites": [["Ba", "4e", 0, 0, 0.3549], ["Ru", "2a", 0, 0, 0], ["O", "4c", 0, 0.5, 0], ["O", "4e", 0, 0, 0.1531]], "relaxed_in": "r²SCAN", "starting_structure": "a calculated one from the Materials Project", "slab": {"atoms": 42, "thickness_A": 11.5, "surface_cell": {"a": 7.27, "b": 8.0, "gamma": 74.0}}}, "ground_state": {"method": "r²SCAN", "program": "dft", "energy_above_hull_meV_per_atom": 0, "magnetic_order": "ferromagnetic", "kind_of_order_is_decided_in_this_method": false}, "notes_on_the_results": {"notes": ["A work function as low as this is doubtful, and the real one is probably higher.", "Another cut of this face gives 1.12 J/m², as the mean of its two sides.", "Another cut of this face gives 1.08 J/m².", "The remaining notes are on the crystal's structure and ground state.", "The magnetic order is undecided, since the lowest states are too close to rank with confidence.", "The ground state leaves out spin–orbit coupling, which is strong on Ru, and can change or remove the moments, and with them the order and any gap."]}, "run_times": {"this_property": ["The learned potential PET-OMat, first guess at the structure, which DFT may not use (7 atoms): 13 s on 4 vCPUs (AMD EPYC).", "The learned potential PET-OMat, screening and relaxations of candidate slabs, 3 runs (at most 96 atoms): from 69 s (1 face) to 3.6 min (13 faces) on 16 vCPUs (AMD EPYC), summing to 6.7 min.", "r²SCAN relaxation in a fixed cell (14 atoms, 81 k-points, spin-polarised, cell with vacuum, 5 steps): 22 s on 16 vCPUs (AMD EPYC).", "r²SCAN single point, 2 runs (spin-polarised): 50 s (7 atoms, 1,960 k-points) and 63 s (14 atoms, 196 k-points, cell with vacuum) on 4 vCPUs.", "r²SCAN relaxation in a fixed cell, 4 runs (spin-polarised, cell with vacuum): from 78 s (21 atoms, 45 k-points, 7 steps) to 3.5 min (42 atoms, 25 k-points, 7 steps) on 16 vCPUs (AMD EPYC), summing to 8.1 min.", "r²SCAN single point, 7 runs (spin-polarised): from 34 s (7 atoms, 2,300 k-points) to 3.2 min (42 atoms, 56 k-points, cell with vacuum) on 16 vCPUs (AMD EPYC), summing to 12 min.", "Together these used 7.5 vCPU-hours.", "These runs were for 5 cuts of its faces together."]}}